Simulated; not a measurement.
{"formula": "CuZr4Se8", "space_group": "F-43m", "property": "orbital make-up of the electronic states", "method": {"name": "r²SCAN, with Löwdin's projections of the states", "program": "our DFT code", "known_error": "In our tests on 61 crystals, our DFT code and VASP agreed within 0.05 eV on a centre and 1 point on a share nine times in ten, but another choice of orbitals often changes a share by 10 to 60% of itself, and typically moves a centre by 0.1 eV, or by 0.3 for an early metal's d and 0.7 for a metal's p."}, "notes": ["Our DFT code projects the states on free atoms' orbitals, made orthogonal by Löwdin's method, and our own script averages over energy, so counts and shares are approximate.", "A shell's centre is the mean energy of the middle 80% of its filled states, over all its element's atoms, and its marks are the means around their 10% and 90% points. Its count includes its share of the bonds, so a formally empty shell has one too.", "Energies are from the Fermi level, and states are counted down to −12 eV, or −17 for Zr 4d and Se 4p. A shell may have gaps between its marks, so its centre is a mean and needn't be a level. Weight in a distant band can pull a mark far out, and the centre too.", "Densities of states are of both spins, and are converged to about 5%, except beside narrow peaks and in dips. Those at the Fermi level are averaged over about 0.1 eV, so beside a steep edge they take in its tail.", "The rest of the states lies in shells that aren't named, such as most elements' outer s, or in no orbital, as between the atoms. Most metals' empty p shells aren't projected on, so their neighbours' counts and shares take in part of that weight.", "These states are calculated without spin–orbit coupling, which would split Se 4p."], "values": {"filled_shells": {"Cu 3d": {"electrons_per_atom": 9.7, "centre_eV": -2.45, "lower_mark_eV": -4.2, "upper_mark_eV": -1.5}, "Zr 4d": {"electrons_per_atom": 2.7, "centre_eV": null, "lower_mark_eV": null, "upper_mark_eV": -1.3}, "Se 4p": {"electrons_per_atom": 4.6, "centre_eV": -3.66, "lower_mark_eV": -5.2, "upper_mark_eV": -2.0}}, "states_at_the_fermi_level_per_eV_per_atom": 0.31, "mean_states_per_eV_per_atom_in_ranges_from_the_fermi_level": {"−1.5 to 0 eV": 0.2, "−0.3 to 0 eV": 0.21, "0 to 0.3 eV": 0.54, "0 to 1.5 eV": 0.61}, "shares_at_the_fermi_level_percent": {"Zr 4d": 78, "Se 4p": 15, "Cu 3d": 1, "the rest": 6}, "states_at_the_fermi_level_per_eV_per_atom_of_its_element": {"Cu 3d": 0.041, "Zr 4d": 0.79, "Se 4p": 0.077}}, "structure": {"cell": {"a": 10.876}, "sites": [["Cu", "4a", 0, 0, 0], ["Zr", "16e", 0.378, 0.378, 0.378], ["Se", "16e", 0.1271, 0.1271, 0.1271], ["Se", "16e", 0.6245, 0.6245, 0.6245]], "relaxed_in": "r²SCAN", "starting_structure": "a calculated one, made by putting other elements into a structure from the Materials Project or the Crystallography Open Database and relaxing it with the learned potential PET-OMat"}, "ground_state": {"method": "r²SCAN", "program": "our DFT code", "energy_above_hull_meV_per_atom": 25, "magnetic_order": "none"}, "notes_on_the_results": {"notes": ["Part of Zr 4d lies far down, among the s bands, which pull its lower mark down to −9.6 eV, and can pull its centre too, which comes out at −3.84 eV, so neither is given as a value.", "Within 1.5 eV of the Fermi level the density of states, per eV and atom and averaged over about 0.1 eV, is highest (0.82) at the upper end of that range. Unaveraged, it is under 0.002, as in a gap or a very light band, from about −0.83 to −0.58 eV."]}, "run_times": {"this_property": ["Our DFT code, r²SCAN single point with density of states (13 atoms, 6×6×6 k-mesh, 11×11×11 k-mesh for the density of states): 33 s on 16 vCPUs (AMD EPYC)."]}}